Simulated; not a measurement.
{"material": "ZrO2 with La on 6.25% of the cation sites and V on 6.25% of the cation sites, stress-free", "wanted": "its permittivity, stiffness and piezoelectric constants", "series": ["ZrO2 with 2 La on cation sites and 2 X on cation sites, in a cell of 32 formula units, stress-free: the element X changes", "Fluorite oxides with 2 La on cation sites and 2 V on cation sites, in a cell of 32 formula units, stress-free: the host changes", "ZrO2 with 2 X on cation sites and 2 V on cation sites, in a cell of 32 formula units, stress-free: the element X changes", "ZrO2 with n La on cation sites and n V on cation sites, in a cell of 32 formula units, stress-free: the number n changes"], "method": "Plane-wave PAW DFT in our DFT code, at 0 K, in a neutral periodic cell of 32 formula units, Zr28La2V2O64, with a smooth cutoff centred at 570 eV (510 in HSE06). Structures were searched with the learned potential PET-MAD, and relaxed on the forces of r²SCAN+rVV10. The cations are in one fixed quasi-random arrangement. The search for the tetragonal phase leans against forms in which Hf and Zr lose their eighth bond, so such a form can lie lower. The cell's edges are relaxed and its angles held, but for the monoclinic one. Values in r²SCAN, PBEsol, LDA and HSE06 are each relaxed again in that functional, on its own lattice. Gaps are between the last filled and the first empty level on four k-points that include Γ, after a search for lower electronic states. Optical permittivities and Born charges are by perturbation theory, on k-points that our DFT code refines. The ions' harmonic response, the stiffness and the Berry phases are by finite differences on the k-point (¼, ¼, ¼), and in HSE06 on those four points.", "definitions": "Permittivities are relative and at fixed strain, stiffnesses are at fixed field, and piezoelectric constants are the proper ones. All are those of one domain, with no part from moving walls, hopping defects or a change of phase. Axes 1, 2 and 3 are x, y and z, which lie along or near each cell's a, b and c. In the polar phase a is the long axis, and c points along the polarisation as counted from the fluorite structure. The tetragonal phase has a cell like the fluorite's, and its fourfold axis is that of its largest shift, which is usually a. d33f is along c, with the plane across it clamped. A mean is a third of the trace. The effective polar frequency is that at which one vibration with all the Born charges' strength would give the ions' part of the permittivity. The shifts are means along axis 3, for a field or a strain along it, and linearity is tested only there. Coordinations are Hoppe's effective ones.", "known_errors": ["Mean errors of r²SCAN+rVV10 against measurements at room temperature, with marks that were set beforehand: monoclinic and polar fluorites' static permittivity, 17% on 4 values (mark 25%); bulk yttria-stabilised zirconia's static permittivity, 21% on 4 values (mark 20%) and 44% on 1 change with doping, which misses; doped tetragonal and cubic films' static permittivity, 41% on 6 values (mark 25%), which misses; yttria-stabilised zirconia's optical permittivity, 9% on 1 value (mark 10%).", "For HfO2 and its alloys alone, the sizes were off by these amounts: static permittivity −31 to +145% (8 values).", "For ZrO2 and its alloys alone, the sizes were off by these amounts: static permittivity −11 to +27% (6 values); optical permittivity +9% (1 value).", "Laboratories differ by up to about half on these permittivities. Stiffnesses, piezoelectric constants, strained films and uncompensated vacancies weren't checked against measurements.", "Against denser k-meshes, in one or two doped cells, the semilocal permittivities, stiffnesses and e33 moved by 0.2% at most, and the shears' e by under 2%, but the one k-point splits tetragonal HfO2's two equal principal values by up to 6%.", "In 16 polar cells VASP, along our DFT code's patterns of shifts, differed on average by 2.9% in the ions' part of ε33, 3.7% in e33 and 0.6% in C33.", "In 3 doped hafnias, the standard deviation between two or three quasi-random arrangements was 0 to 2% in the monoclinic phase's mean static permittivity, 1 to 5% in the polar one's, 18 to 39% in the tetragonal one's and 7 to 43% in e33.", "In 5 doped zirconias, the standard deviation between two or three quasi-random arrangements was 0 to 1% in the monoclinic phase's mean static permittivity, 1 to 10% in the polar one's, 2 to 7% in the tetragonal one's and 3 to 32% in e33."], "doubts": ["Some of these results are doubtful; see the notes after them."], "phases": {"polar orthorhombic (Pca2₁)": {"not_found": "It relaxed to a structure nearer to the tetragonal phase. It ended 0.23 Å rms from the pure tetragonal phase, with 0 atoms over 0.7 Å from its sites, and 12% of the way to the monoclinic phase."}, "tetragonal (P4₂/nmc)": {"mean_static_permittivity": {"r²SCAN+rVV10": 37.8, "r²SCAN": 40.0, "PBEsol": 41.1, "LDA": 35.7, "HSE06": 40.2}, "static_permittivity's_principal_values": {"r²SCAN+rVV10": [24.2, 44.0, 45.1], "r²SCAN": [24.5, 46.9, 48.6], "PBEsol": [26.5, 46.7, 50.0], "LDA": [28.9, 32.1, 46.0], "HSE06": [25.3, 45.2, 50.0]}, "mean_optical_permittivity": {"r²SCAN+rVV10": 5.14, "r²SCAN": 5.1, "PBEsol": 5.62, "LDA": 5.66, "HSE06": 4.73}, "Hill_bulk_and_shear_moduli_GPa": {"r²SCAN+rVV10": [180, 48]}, "gap_eV": {"r²SCAN+rVV10": 2.84, "r²SCAN": 2.88, "PBEsol": 2.52, "LDA": 2.41, "HSE06": 4.26}, "lattice_constants_A": {"r²SCAN+rVV10": [5.222, 5.145, 5.112], "r²SCAN": [5.246, 5.155, 5.124], "PBEsol": [5.201, 5.134, 5.099], "LDA": [5.12, 5.106, 5.055], "HSE06": [5.229, 5.14, 5.11]}, "share_of_Hf_and_Zr_with_eight_bonds_of_those_that_vacancies_allow": {"r²SCAN+rVV10": 0.86, "r²SCAN": 0.79, "PBEsol": 0.86, "LDA": 1.0, "HSE06": 0.75}, "what_explains_them_in_r²SCAN+rVV10": {"volume_per_cation_site_A3": 34.33, "density_g_per_cm3": 5.982, "by_element": {"La": {"coordination": 7.8, "bond_A": 2.421, "bader_charge_e": 2.16, "mean_born_charge_e": 4.32, "shift_against_O_pm_per_MV_per_cm": 1.14}, "Zr": {"coordination": 6.5, "bond_A": 2.146, "bader_charge_e": 2.69, "mean_born_charge_e": 5.46, "shift_against_O_pm_per_MV_per_cm": 1.71}, "V": {"coordination": 4.0, "bond_A": 1.74, "bader_charge_e": 2.31, "mean_born_charge_e": 4.8, "shift_against_O_pm_per_MV_per_cm": 0.31}, "O": {"coordination": 3.0, "bond_A": 2.1, "bader_charge_e": -1.32, "mean_born_charge_e": -2.68}}, "largest_shear_stress_that_the_held_shape_leaves_GPa": 0.3, "anions'_mean_tetragonal_shift_along_a_b_c_A": [0.26, 0.14, 0.04], "effective_polar_frequency_per_cm": 238, "ions'_part_of_the_permittivity_33": {"linear": 39.7, "between fields of ±1 MV/cm": 39.8}}}, "monoclinic (P2₁/c)": {"mean_static_permittivity": {"r²SCAN+rVV10": 22.4, "r²SCAN": 22.9, "PBEsol": 23.3, "LDA": 22.2, "HSE06": 22.3}, "static_permittivity's_principal_values": {"r²SCAN+rVV10": [17.3, 23.4, 26.5], "r²SCAN": [17.6, 23.9, 27.2], "PBEsol": [18.3, 24.1, 27.4], "LDA": [17.7, 23.4, 25.7], "HSE06": [17.1, 23.2, 26.7]}, "mean_optical_permittivity": {"r²SCAN+rVV10": 5.01, "r²SCAN": 4.97, "PBEsol": 5.48, "LDA": 5.51, "HSE06": 4.58}, "Hill_bulk_and_shear_moduli_GPa": {"r²SCAN+rVV10": [188, 71]}, "gap_eV": {"r²SCAN+rVV10": 2.39, "r²SCAN": 2.41, "PBEsol": 2.03, "LDA": 1.99, "HSE06": 3.73}, "lattice_constants_A": {"r²SCAN+rVV10": [5.406, 5.158, 5.189], "r²SCAN": [5.424, 5.173, 5.2], "PBEsol": [5.375, 5.146, 5.199], "LDA": [5.311, 5.101, 5.174], "HSE06": [5.41, 5.165, 5.183]}, "what_explains_them_in_r²SCAN+rVV10": {"angles_deg": [90.0, 90.0, 98.1], "volume_per_cation_site_A3": 35.81, "density_g_per_cm3": 5.736, "by_element": {"La": {"coordination": 6.5, "bond_A": 2.364, "bader_charge_e": 2.15, "mean_born_charge_e": 4.37, "shift_against_O_pm_per_MV_per_cm": 0.67}, "Zr": {"coordination": 6.4, "bond_A": 2.133, "bader_charge_e": 2.68, "mean_born_charge_e": 5.35, "shift_against_O_pm_per_MV_per_cm": 0.69}, "V": {"coordination": 4.3, "bond_A": 1.808, "bader_charge_e": 2.35, "mean_born_charge_e": 5.44, "shift_against_O_pm_per_MV_per_cm": 0.77}, "O": {"coordination": 3.1, "bond_A": 2.104, "bader_charge_e": -1.31, "mean_born_charge_e": -2.65}}, "largest_shear_stress_that_the_held_shape_leaves_GPa": 2.2, "effective_polar_frequency_per_cm": 324, "ions'_part_of_the_permittivity_33": {"linear": 18.3, "between fields of ±1 MV/cm": 18.3}}}}, "changes": {"from": "ZrO2, stress-free", "the tetragonal phase's mean static permittivity": {"r²SCAN+rVV10": -10.9, "r²SCAN": -16.8, "PBEsol": -10.4, "LDA": -4.5, "HSE06": -12.1, "methods_agree_on_the_sign": "yes"}, "the monoclinic phase's mean static permittivity": {"r²SCAN+rVV10": 2.6, "r²SCAN": 2.8, "PBEsol": 2.7, "LDA": 2.7, "HSE06": 3.1, "methods_agree_on_the_sign": "yes"}}, "r²SCAN+rVV10_structure_of_the_tetragonal_phase": {"cell_A": [[10.444, 0.0, 0.0], [0.0, 10.29, 0.0], [0.0, 0.0, 10.223]], "fractional_positions": {"La": "0.0001 0.9959 0.0033; 0.5011 0.4977 0.5061", "Zr": "0.9938 0.0093 0.4991; 0.9948 0.2492 0.2466; 0.0076 0.2513 0.7426; 0.9911 0.4913 0.9952; 0.0005 0.5049 0.4928; 0.9882 0.7529 0.2548; 0.0013 0.7466 0.7492; 0.2579 0.9920 0.2420; 0.2495 0.0016 0.7490; 0.2421 0.2481 0.0034; 0.2524 0.2447 0.5031; 0.2415 0.5050 0.7540; 0.2526 0.7419 0.0026; 0.2327 0.7667 0.4940; 0.5063 0.0098 0.0047; 0.4897 0.9959 0.5002; 0.5014 0.2505 0.2537; 0.4876 0.2512 0.7609; 0.4998 0.5073 0.0020; 0.5070 0.7500 0.2480; 0.7432 0.0028 0.2559; 0.7484 0.9988 0.7570; 0.7446 0.2511 0.9952; 0.7418 0.2373 0.5110; 0.7506 0.4995 0.2487; 0.7574 0.4897 0.7414; 0.7531 0.7499 0.9947; 0.7516 0.7480 0.5002", "V": "0.2503 0.5045 0.2517; 0.4972 0.7497 0.7544", "O": "0.1460 0.1176 0.1414; 0.0939 0.1615 0.3945; 0.1413 0.1152 0.6273; 0.1198 0.1424 0.8720; 0.0858 0.3465 0.0991; 0.1597 0.4074 0.3540; 0.1046 0.3677 0.6067; 0.1428 0.3828 0.8679; 0.1605 0.5915 0.1388; 0.0917 0.6552 0.3904; 0.1544 0.6242 0.6259; 0.0951 0.6323 0.8870; 0.1208 0.8397 0.1335; 0.1385 0.9044 0.3786; 0.0899 0.8667 0.6169; 0.1578 0.8698 0.8664; 0.3898 0.1451 0.1277; 0.3456 0.0949 0.3871; 0.3925 0.1387 0.6264; 0.3601 0.1011 0.8814; 0.3378 0.4021 0.1501; 0.3956 0.3335 0.3947; 0.3501 0.3799 0.6496; 0.3985 0.3481 0.9104; 0.4064 0.6522 0.1141; 0.3361 0.6056 0.3603; 0.3996 0.6588 0.6523; 0.3408 0.5925 0.8955; 0.3550 0.8975 0.0965; 0.3865 0.8517 0.3663; 0.3361 0.9014 0.6022; 0.4047 0.8456 0.8556; 0.6377 0.1267 0.1180; 0.5978 0.1215 0.3693; 0.6415 0.0948 0.6135; 0.6060 0.1404 0.8712; 0.5893 0.3824 0.1368; 0.6614 0.3681 0.3767; 0.6170 0.3489 0.6451; 0.6455 0.4015 0.8893; 0.6523 0.6219 0.1092; 0.6129 0.6315 0.3582; 0.6634 0.6160 0.6208; 0.5855 0.6531 0.8646; 0.5988 0.8881 0.1488; 0.6392 0.8821 0.4016; 0.5827 0.8569 0.6570; 0.6525 0.9018 0.9064; 0.8750 0.1347 0.1408; 0.8493 0.1236 0.3858; 0.8919 0.1298 0.6322; 0.8497 0.1270 0.8756; 0.8401 0.3862 0.1074; 0.9111 0.3921 0.3522; 0.8573 0.3790 0.6058; 0.8960 0.3702 0.8603; 0.9068 0.6253 0.1252; 0.8515 0.6270 0.3765; 0.9063 0.6242 0.6262; 0.8429 0.6129 0.8783; 0.8441 0.8690 0.1313; 0.8899 0.8804 0.3727; 0.8397 0.8824 0.6183; 0.8855 0.8591 0.8614"}}, "notes_on_the_results": {"doubts": ["In r²SCAN and HSE06 the tetragonal cell has distorted with the cell's own period, and only 75 to 79% of the Hf and Zr that could have eight bonds keep them. That can halve its permittivity. The other methods are in a less distorted form."]}, "run_times": ["one phase's search with PET-MAD, and its r²SCAN+rVV10 relaxations in our DFT code, 6 runs (96 atoms): 177 to 817 s each on 8 vCPUs (AMD EPYC, Intel Xeon).", "r²SCAN+rVV10 relaxations and responses to fields and strains, for 2 phases, in our DFT code (96 atoms): 2,931 s on 16 vCPUs (Intel Xeon).", "the phases relaxed again in r²SCAN, in our DFT code, with steps from PET-MAD (96 atoms): 114 s on 8 vCPUs (AMD EPYC).", "r²SCAN relaxations and responses to fields and strains, for 2 phases, in our DFT code (96 atoms): 817 s on 16 vCPUs (Intel Xeon).", "the phases relaxed again in PBEsol, in our DFT code, with steps from PET-MAD (96 atoms): 287 s on 8 vCPUs (Intel Xeon).", "PBEsol relaxations and responses to fields and strains, for 2 phases, in our DFT code (96 atoms): 671 s on 16 vCPUs (AMD EPYC).", "the phases relaxed again in LDA, in our DFT code, with steps from PET-MAD (96 atoms): 126 s on 8 vCPUs (Intel Xeon).", "LDA relaxations and responses to fields and strains, for 2 phases, in our DFT code (96 atoms): 426 s on 16 vCPUs (AMD EPYC).", "HSE06 relaxations and responses to fields and strains, for 2 phases, in our DFT code (96 atoms): 16,679 s on 16 vCPUs (Intel Xeon)."]}